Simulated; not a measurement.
{"formula": "Zr4CuGa", "space_group": "P4/mcc", "property": "magnetic moments under pressure", "method": {"name": "r²SCAN, from cells of slightly less and more volume with the shape and atoms relaxed, at 0 K", "program": "dft", "known_error": "In our tests of r²SCAN on three strongly magnetic metals, the net moment's fall with pressure was within 12% of the measured one in two of them, but three times too small in YFe₂, and in 29 crystals whose d ln m/d ln V was 1 or more, another meta-GGA found no magnetic order in half, and typically differed by a factor of two in the rest."}, "caution": "Some of these results are doubtful; see the notes after them.", "values": {"log_moment_slope_with_log_volume": null, "hydrostatic_bulk_modulus_GPa": 109}, "structure": {"cell": {"a": 6.701, "c": 5.295}, "sites": [["Zr", "8m", 0.1535, 0.3417, 0], ["Cu", "2a", 0, 0, 0.25], ["Ga", "2c", 0.5, 0.5, 0.25]], "relaxed_in": "r²SCAN", "starting_structure": "a calculated one from the Alexandria database"}, "ground_state": {"method": "r²SCAN", "program": "dft", "energy_above_hull_meV_per_atom": 30, "magnetic_order": "ferromagnetic", "kind_of_order_is_decided_in_this_method": false}, "notes_on_the_results": {"notes": ["With 2% less and more volume (steps of 0.02 in ln V), and the shape and atoms relaxed, in the same magnetic order, the pressure changes by +2.24 and −2.12 GPa, which is a bulk modulus of 109 GPa. Each 1% of volume changes a by 0.25% and c by 0.50%.", "The integral of the spin density's size, which is 0.15 μB per atom, changes by −2.55% when squeezed and by +0.28% when stretched. Those make no single slope, as where the spin state changes. The squeezed side alone gives a d ln m/d ln V of 1.27 and the stretched side 0.14, and neither counts as a result.", "Its elastic constants didn't settle whether the structure is mechanically stable, and these results are for it with its symmetry kept.", "The remaining notes are on the crystal's structure and ground state.", "Another structure of this formula, one from Alexandria in space group I422, lies 12 meV per atom below the crystal.", "The magnetic order is undecided, since the lowest states are too close to rank with confidence. DFT often gives a metal weak moments that the real one lacks, so this one's may not be real."]}, "run_times": {"this_property": ["r²SCAN relaxation in a fixed cell, 7 runs (12 atoms, 360 k-points, spin-polarised): from 12 s (2 steps) to 58 s (3 steps) on 16 vCPUs, summing to 4.7 min."]}}